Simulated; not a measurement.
{"formula": "Sn2P2S6", "space_group": "P2_1/c", "property": "Seebeck coefficient against doping and temperature", "of": {"carriers": "holes"}, "method": {"name": "Boltzmann equation at a constant relaxation time, on HSE06's bands with spin–orbit coupling, as our own script fitted them to its levels and r²SCAN's", "program": "The DFT code and BoltzTraP2 26.3.1", "known_error": "In our only tests with gaps over 1 eV in r²SCAN, on three oxides and TiCoSb, whose gaps reach 2.2 eV, it fell short of all 14 measured coefficients, typically by a third. Our checks add no k-points between the lines that a note describes, so a value can occasionally be off by several times what they show, above all where many bands cross near an edge, as in a supercell."}, "notes": ["Each mass is that of one parabolic band with as many holes and the same conductivity or Seebeck coefficient.", "The values without an axis are for grains of all orientations side by side. In so low a symmetry the axes are the conductivity's principal ones, which are found anew at each doping and temperature.", "While one sign of carrier conducts, the coefficient depends on how the relaxation time changes with energy, and not on its length. The second set of values has scattering in proportion to the density of states, which in doped crystals missed measurements by more, nearly always falling short, and sometimes had the wrong sign.", "The highest power factor is sought among the dopings of 10¹⁷ to 10²¹ per cm³ that give the coefficient the carriers' own sign, and leave the Fermi level within 0.5 eV of the gap.", "Doping only moves the Fermi level in the static crystal's bands, which is crude at 10²¹ per cm³. Phonon drag and polarons are left out, and whether the crystal can be so doped or so heated isn't calculated.", "The remaining notes are on the crystal's structure and ground state.", "A real form can lie above another if it is made at high pressure or temperature. DFT can also misrank two forms, as r²SCAN puts rutile above anatase, and hcp Co above bcc.", "The gap in r²SCAN is typically 20 to 30% too narrow, by our tests."], "caution": "The crystal's structure or ground state is in some doubt; see the notes after the results.", "structure": {"cell": {"a": 6.575, "b": 7.657, "c": 11.508, "beta": 123.83}, "sites": [["Sn", "4e", 0.2397, 0.1491, 0.2832], ["P", "4e", 0.1243, 0.605, 0.0711], ["S", "4e", 0.097, 0.2024, 0.94], ["S", "4e", 0.2986, 0.6871, 0.9792], ["S", "4e", 0.3538, 0.0008, 0.7625]], "relaxed_in": "r²SCAN", "starting_structure": "a calculated one from the Materials Project"}, "values": {"net_doping_per_cm3": [1e+18, 1e+19, 1e+20, 1e+21], "seebeck_coefficient_microvolt_per_K": {"300 K": [591, 393, 200, 66], "600 K": [679, 481, 285, 112], "900 K": [725, 526, 329, 140]}, "seebeck_coefficient_with_scattering_by_density_of_states_microvolt_per_K": {"300 K": [554, 356, 161, 6], "600 K": [626, 427, 231, 59], "900 K": [674, 476, 279, 97]}, "seebeck_coefficient_by_axis_microvolt_per_K": {"best conducting": {"300 K": [589, 391, 199, 65], "600 K": [675, 477, 281, 106], "900 K": [718, 519, 322, 131]}, "second": {"300 K": [584, 386, 192, 49], "600 K": [666, 468, 273, 102], "900 K": [717, 519, 322, 139]}, "third": {"300 K": [625, 427, 234, 98], "600 K": [724, 526, 329, 146], "900 K": [764, 565, 367, 172]}}, "conductivity_over_relaxation_time_1e18_per_ohm_m_s": {"300 K": [0.034, 0.34, 3.3, 23], "600 K": [0.026, 0.26, 2.6, 20], "900 K": [0.021, 0.21, 2.0, 17]}, "conductivity_over_relaxation_time_by_axis_1e18_per_ohm_m_s": {"best conducting": {"300 K": [0.062, 0.62, 5.9, 42], "600 K": [0.047, 0.47, 4.6, 35], "900 K": [0.036, 0.36, 3.5, 29]}, "second": {"300 K": [0.031, 0.31, 2.9, 18], "600 K": [0.022, 0.22, 2.1, 15], "900 K": [0.017, 0.16, 1.6, 13]}, "third": {"300 K": [0.009, 0.091, 0.94, 10], "600 K": [0.0099, 0.099, 0.99, 9.8], "900 K": [0.0095, 0.095, 0.94, 9.0]}}, "fermi_level_below_the_valence_band_top_eV": {"300 K": [-0.12, -0.06, 0.01, 0.13], "600 K": [-0.3, -0.18, -0.05, 0.11], "900 K": [-0.5, -0.32, -0.14, 0.08]}, "conductivity_mass_in_electron_masses": {"300 K": [0.83, 0.83, 0.86, 1.2], "600 K": [1.1, 1.1, 1.1, 1.4], "900 K": [1.4, 1.4, 1.4, 1.7]}, "seebeck_mass_in_electron_masses": {"300 K": [2.1, 2.1, 2.1, 2.2], "600 K": [2.1, 2.1, 2.1, 2.1], "900 K": [2.0, 2.0, 2.0, 1.8]}, "highest_power_factor_over_relaxation_time_1e10_W_per_m_K2_s": {"300 K": 14, "600 K": 29, "900 K": 36}, "doping_at_that_power_factor_per_cm3": {"300 K": 2e+20, "600 K": 4e+20, "900 K": 6e+20}, "seebeck_coefficient_at_that_power_factor_microvolt_per_K": {"300 K": 154, "600 K": 167, "900 K": 183}, "gap_of_these_bands_eV": 2.4}, "ground_state": {"method": "r²SCAN", "program": "dft", "energy_above_hull_meV_per_atom": 7, "magnetic_order": "none"}, "notes_on_the_results": {"notes": ["The bands are r²SCAN's, corrected by a fit to HSE06's own levels at 35 k-points. Near the edges the fit misses a point that is left out of it by about 3 meV, on average.", "The bands have a gap of 2.40 eV, against a gap of 1.99 eV in r²SCAN with spin–orbit coupling.", "Within 0.3 eV of their top, the valence bands have maxima at a point near k = (0.15, 0.33, −0.19) (2 valleys). Here k is in the reciprocal axes of the conventional cell. Valleys with a barrier of under 15 meV between them count as one. Where two bands cross, the interpolation can make the crossing look like a valley.", "The sums count the calculated bands' states within 1.2 eV of the band edges, with BoltzTraP2's limit on the Fermi function's argument (fd._FD_XMAX) set to 60. For the second set, our script finds the mean squared velocity at each energy in bins of 0.005 meV, on up to eight randomly shifted k-meshes.", "BoltzTraP2 interpolated the bands from 2,137 k-points that symmetry leaves distinct, and misses further points near the edges by about 1 meV. The crystal's lattice planes lie up to 9.6 Å apart, so each k-point near a band edge was put on a line of 16 across the zone, at right angles to those planes. As a check, the sums were repeated with lines of half as many, and with a Fourier series that is smoother from one line to the next, each time with other random shifts. That changes the given tables of Seebeck coefficients and conductivities by 4% or less, with a coefficient's size taken as at least 86 μV/K and at most 500.", "The remaining notes are on the crystal's structure and ground state.", "The crystal lies 7 meV per atom above another structure of this formula, a measured one (COD 7222638) in space group Pc."]}, "run_times": {"this_property": ["r²SCAN+SOC single point with band energies, 9 runs (20 atoms, 24 k-points): from 14 s (bands at 5 k-points) to 76 s (bands at 86 k-points) on 16 vCPUs (AMD EPYC), summing to 7.0 min.", "Gaussian-process model of a hybrid's correction to the bands, 3 runs: 2 to 3 s each on 4 vCPUs (AMD EPYC), summing to 8 s.", "HSE06+SOC single point with band energies, 2 runs (20 atoms, 8 k-points, light settings): 98 s (bands at 12 k-points) and 2.1 min (bands at 18 k-points) on 32 vCPUs (AMD EPYC).", "r²SCAN+SOC single point with band energies, 18 runs (20 atoms, 24 k-points): from 85 s to 6.8 min (both of those: bands at 97 k-points) on 16 vCPUs (Intel Xeon), summing to 55 min.", "BoltzTraP2, band interpolation and Boltzmann transport, 3 runs (20 atoms, 13 bands): from 23 s (1,077 irreducible k-points) to 50 s (2,137 irreducible k-points) on 4 vCPUs (AMD EPYC), summing to 1.8 min.", "BoltzTraP2, band interpolation and search for valleys (20 atoms, 13 bands, 401 irreducible k-points): 5 s on 4 vCPUs (AMD EPYC).", "Together these used 19 vCPU-hours."]}}